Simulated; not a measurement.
{"formula": "YSc5Ag4", "space_group": "P4/mmm", "property": "magnetic ground state among collinear orders", "method": {"name": "r²SCAN", "program": "dft", "known_error": "On metals with no moment on V to Ni or in an f shell in our tests, it told rightly whether a magnet has a net moment or is an antiferromagnet in 4 of 7, gave moments to 7 of 18 that have no magnetic order, and made weak magnets' moments several times too large. Its competing phases and elements may have used any of our builds. Put on one zero, their energies agreed within 0.13 meV per atom in nine of ten, but about one magnetic run in fifty ended in another state."}, "notes": ["The moments are spins alone, and a site's is that within a sphere whose radius is about 0.4 of its atom's shortest bond.", "A label such as Sc2 counts that element's sites, in the structure's order.", "r²SCAN can give a metal moments that are too large, or that the real one lacks, and can choose the wrong order."], "caution": "Some of these results are doubtful; see the notes after them.", "structure": {"cell": {"a": 3.417, "c": 18.563}, "sites": [["Y", "1a", 0, 0, 0], ["Sc", "1d", 0.5, 0.5, 0.5], ["Sc", "2h", 0.5, 0.5, 0.1296], ["Sc", "2h", 0.5, 0.5, 0.3149], ["Ag", "2g", 0, 0, 0.2221], ["Ag", "2g", 0, 0, 0.4083]], "relaxed_in": "r²SCAN", "starting_structure": "a calculated one from the Alexandria database"}, "values": {"magnetic_order": "antiferromagnetic", "kind_of_order_is_decided_in_this_method": true, "net_moment_μB_per_formula_unit": 0.0, "site_moments_μB": {"Sc2": [0.4, -0.4]}, "list_of_orders": [{"order": "spins opposed in half of the Sc2–Sc2 pairs at 3.41 Å, none at 5.07 Å and all at 13.72 Å (0.2 μB on Sc)", "energy_meV_per_magnetic_atom": -18.1}, {"order": "spins opposed in half of the Sc2–Sc2 pairs at 3.41 Å, none at 5.07 Å and none at 13.72 Å (0.2 μB on Sc)", "energy_meV_per_magnetic_atom": -16.7}, {"order": "the ground state's order (spins opposed in none of the Sc2–Sc2 pairs at 3.41 Å, all at 5.07 Å and all at 13.72 Å)", "energy_meV_per_magnetic_atom": -12.2}, {"order": "spins opposed in none of the Sc2–Sc2 pairs at 3.41 Å, none at 5.07 Å and all at 13.72 Å (0.3 μB on Y and 0.2 μB on Sc)", "energy_meV_per_magnetic_atom": -0.3}, {"order": "parallel spins (0.3 μB on Y and 0.2 μB on Sc)", "energy_meV_per_magnetic_atom": 0}]}, "ground_state": {"method": "r²SCAN", "program": "dft", "energy_above_hull_meV_per_atom": 45}, "notes_on_the_results": {"notes": ["By their coarse meshes of k-points, the list's energies can be several meV off.", "Spins are parallel out to 3.42 Å, and opposed in all of the Sc2–Sc2 pairs at 4.81 Å and in none at 4.83 Å. The spins form alternating (001) layers, 4.8 to 13.8 Å apart.", "This is the lowest state found from 14 collinear starts. The list's distances and energies, per magnetic atom, are from rougher runs with fewer k-points, on the structure relaxed from parallel spins. With the two compared states relaxed and with the full k-points, this state lies 27 meV per magnetic atom below parallel spins. The order that is lowest in the list ends 7.1 meV per magnetic atom above this one. The list leaves out the state without moments, which lies at +10.0. The atoms that count as magnetic here are 2/5 of the Sc.", "This order ends lower than in the list, after a relaxation that strains the crystal by up to 1.2% and shifts atoms by up to 0.10 Å."]}}